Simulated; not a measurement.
{"formula": "Na2Ba2UO2S4", "space_group": "P-1", "property": "vacancy", "of": {"defect": "Ba vacancy", "charge": 0}, "method": {"name": "r²SCAN supercell, relaxed in a fixed cell", "program": "dft", "known_error": "In 25 pure metals the vacancy's energy was 0.3 eV from the measured one on average and up to 1.1 eV off, and five vacancies other than O's in compounds with a gap were 0.2 to 1.1 eV too low; no alloy or metallic compound was checked, and of magnetic compounds only two oxides, whose O vacancies were 0.3 and 0.9 eV too high."}, "notes": ["Only the neutral defect was calculated, though in a crystal with a gap a charged one may cost less.", "The values leave out spin–orbit coupling.", "The remaining notes are on the crystal's structure and ground state.", "The gap in r²SCAN is typically 20 to 30% too narrow, by our tests."], "values": {"formation_energy_with_its_atom_put_in_its_element_eV": null, "element_as": null, "change_of_net_moment_muB": null}, "structure": {"cell": {"a": 6.394, "b": 6.744, "c": 6.793, "alpha": 81.21, "beta": 67.13, "gamma": 72.77}, "sites": [["Na", "2i", 0.1291, 0.4063, 0.2104], ["Ba", "2i", 0.4187, 0.8095, 0.3247], ["U", "1a", 0, 0, 0], ["O", "2i", 0.2353, 0.0845, 0.0445], ["S", "2i", 0.1016, 0.1988, 0.6177], ["S", "2i", 0.319, 0.6576, 0.8196]], "relaxed_in": "r²SCAN", "starting_structure": "a measured one from the Crystallography Open Database"}, "ground_state": {"method": "r²SCAN", "program": "dft", "energy_above_hull_meV_per_atom": 0, "magnetic_order": "none"}, "notes_on_the_results": {"notes": ["Its energy isn't settled. Of the 41 atoms over 5.1 Å away, it moves 1 by more than the 0.5 Å that is allowed. The largest such move is S's 0.81 Å, so the supercell may be too small for it, or the crystal unstable. In a supercell of 66 atoms that repeats every 11.3 Å, the calculation gave 6.92 eV for the vacancy, against bcc Ba (space group Im-3m). A lone vacancy's energy in this crystal may be very different, so nothing here counts as a value. A learned potential (PET-OMat) gave DFT its first guess. Four further starting structures for DFT had a new bond between two of the vacancy's anions. Those gave no clearly lower form."]}, "run_times": {"this_property": ["The learned potential PET-OMat, relaxations of a supercell with a vacancy (65 atoms, 1 defect position): 71 s on 16 vCPUs (AMD EPYC).", "r²SCAN relaxation in a fixed cell, 8 runs (4 k-points): from 38 s (66 atoms, 8 steps) to 83 s (65 atoms, 6 steps) on 16 vCPUs, summing to 7.5 min.", "r²SCAN single point, 17 runs (65 atoms): from 18 s (4 k-points) to 45 s (12 k-points) on 16 vCPUs (AMD EPYC), summing to 8.9 min.", "r²SCAN single point, 2 runs (11 atoms): 11 s (24 k-points) and 17 s (72 k-points) on 4 vCPUs (AMD EPYC).", "Together these used 4.7 vCPU-hours.", "Its runs, timed or not, include those on the perfect crystal, but not any shared ones behind its element's energy."]}}